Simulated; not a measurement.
{"formula": "LaMg2H7", "space_group": "P4_12_12", "property": "lattice thermal conductivity", "of": {"temperature_K": 300}, "method": {"name": "the phonons' Boltzmann equation with three-phonon, four-phonon and isotope scattering, and wave-like tunnelling between branches, on forces from r²SCAN", "program": "The DFT code, phono3py 4.13 and FourPhonon 1.3, with our own scripts for the force constants", "known_error": "In our test of r²SCAN near 300 K on 44 crystals that are bonded in three dimensions, it lay typically 13% above single crystals' measured values and 50% above polycrystals', and one in ten was off by a factor of 2. None of those was a metal or a magnet, or held hydrogen."}, "notes": ["The crystal is taken as perfectly ordered, and any mixing of its elements on one kind of site, as in a solid solution, would usually lower the conductivity, and greatly if their masses differ widely.", "The conductivity is a mean over directions, for the perfect lattice as it is at 0 K, whether or not that survives to this temperature.", "The force constants were fitted to the forces in 36 randomly displaced supercells, with Born charges found by perturbation theory with r²SCAN.", "The strongest bonds set the cubic forces' share, which says little of a loosely held atom.", "The carriers' medians are weighted by the heat that each mode carries, and that of the free path needn't be the product of the other two. These medians follow whichever modes still carry the heat, so more scattering can raise them.", "Branches are counted from the lowest at each wavevector.", "The phonons' mesh has 75 wavevectors, and a listed mode's share of the heat is that of all its equivalent wavevectors together. The modes nearest Γ also stand for the longer waves that the mesh misses, so their shares, and those of the lowest frequencies, depend on the mesh.", "Tunnelling between branches is in the conductivity, and is left out of the shares of the heat and of the medians.", "Hydrogen's zero-point motion is large, and its effect on the force constants is left out. In our test, r²SCAN gave LiH 1.5 times its measured conductivity, and NaH 3 times a pressed pellet's.", "Wavevectors q are in the reciprocal axes of the conventional cell.", "The remaining notes are on the crystal's structure and ground state.", "The gap in r²SCAN is typically 20 to 30% too narrow, by our tests."], "structure": {"cell": {"a": 6.334, "c": 9.542}, "sites": [["La", "4a", 0.2285, 0.2285, 0], ["Mg", "8b", 0.023, 0.7375, 0.8993], ["H", "4a", 0.7404, 0.7404, 0], ["H", "8b", 0.0337, 0.9684, 0.3793], ["H", "8b", 0.0635, 0.434, 0.8229], ["H", "8b", 0.1655, 0.699, 0.5059]], "relaxed_in": "r²SCAN", "starting_structure": "a calculated one from the Materials Project"}, "values": {"conductivity_W_per_m_K": 6.0, "conductivity_by_axis_W_per_m_K": {"a": 6.4, "b": 6.4, "c": 5.2}, "isotopically_pure_conductivity_W_per_m_K": 6.1, "conductivity_in_100_nm_grains_W_per_m_K": 3.9, "conductivity_by_axis_within_one_100_nm_grain_W_per_m_K": {"a": 4.1, "b": 4.1, "c": 3.5}, "frequency_below_which_heat_is_carried_in_100_nm_grains_cm-1": {"50%": 74, "90%": 201}, "percent_of_heat_by_the_lowest_three_branches_in_100_nm_grains": 66, "lattice_thermal_diffusivity_mm2_per_s": 3.1, "isochoric_heat_capacity_MJ_per_m3_K": 1.97, "heat_carriers": {"median_free_path_nm": 51, "median_speed_km_per_s": 3.2, "median_lifetime_ps": 15, "percent_of_heat_capacity_that_carries_half_the_heat": 0.83}, "frequency_below_which_heat_is_carried_cm-1": {"50%": 62, "90%": 173}, "percent_of_heat_by_frequency_cm-1": {"0 to 50": 24, "50 to 75": 40, "75 to 100": 21, "100 to 125": 2, "125 to 150": 1, "150 to 175": 1, "175 to 200": 3, "200 to 225": 2, "225 to 250": 1, "over 250": 4}, "percent_of_heat_by_branch": {"1": 28, "2": 30, "3": 18, "4": 3, "5": 7, "6": 1, "7 to 120": 13}, "modes_that_carry_the_most_heat": [{"branch": 3, "at": "q = (1/5, 0, 0)", "equivalent_wavevectors": 4, "frequency_cm-1": 63, "speed_km_per_s": 5.4, "lifetime_ps": 19, "percent_of_heat": 9.9}, {"branch": 2, "at": "q = (1/5, 0, 0)", "equivalent_wavevectors": 4, "frequency_cm-1": 44, "speed_km_per_s": 3.9, "lifetime_ps": 32, "percent_of_heat": 8.9}, {"branch": 1, "at": "q = (1/5, 0, 0)", "equivalent_wavevectors": 4, "frequency_cm-1": 37, "speed_km_per_s": 3.4, "lifetime_ps": 39, "percent_of_heat": 8.2}, {"branch": 2, "at": "q = (1/5, 0, 1/3)", "equivalent_wavevectors": 8, "frequency_cm-1": 58, "speed_km_per_s": 3.2, "lifetime_ps": 20, "percent_of_heat": 7.0}, {"branch": 1, "at": "q = (1/5, 0, 1/3)", "equivalent_wavevectors": 8, "frequency_cm-1": 55, "speed_km_per_s": 3.0, "lifetime_ps": 15, "percent_of_heat": 5.0}, {"branch": 5, "at": "q = (1/5, 0, 1/3)", "equivalent_wavevectors": 8, "frequency_cm-1": 85, "speed_km_per_s": 3.2, "lifetime_ps": 12, "percent_of_heat": 4.3}, {"branch": 1, "at": "q = (0, 0, 1/3)", "equivalent_wavevectors": 2, "frequency_cm-1": 40, "speed_km_per_s": 3.3, "lifetime_ps": 31, "percent_of_heat": 3.8}, {"branch": 2, "at": "q = (0, 0, 1/3)", "equivalent_wavevectors": 2, "frequency_cm-1": 41, "speed_km_per_s": 3.3, "lifetime_ps": 28, "percent_of_heat": 3.6}], "heat_capacity_weighted_anharmonic_linewidth_percent_of_frequency": 2.8, "cubic_forces_at_classical_thermal_displacements_percent_of_harmonic": 19, "four_phonon_percent_of_heat_carrying_phonons_scattering": 4, "tunnelling_percent_of_conductivity": 9}, "ground_state": {"method": "r²SCAN", "program": "dft", "energy_above_hull_meV_per_atom": 0, "magnetic_order": "none"}, "notes_on_the_results": {"notes": ["The conductivity would be 4% higher without four-phonon scattering, and unchanged in the relaxation-time approximation.", "Our own correction for the longest sound waves, which phono3py's mesh samples poorly, gives 23% of the conductivity.", "The grains' walls are taken to scatter every phonon. The conductivity in grains includes 0.55 W/(m K) of tunnelling, which was calculated again with the walls' scattering added to the modes' widths. The values by axis within one grain include tunnelling.", "Tunnelling isn't calculated again for the mean values without four-phonon scattering and with one isotope of each element, but is held at 0.55 W/(m K).", "By the fitted force constants, the lowest optical mode at Γ is 90 cm⁻¹, moving the atoms mostly perpendicular to c, with 91% of its kinetic energy on La; and the lowest mode of the waves that double the cell, at Z, is 58 cm⁻¹, moving the atoms mostly perpendicular to c, with 77% of its kinetic energy on La and 20% on Mg. A mode can be low because its atoms are heavy, so these shares needn't show which atom is held most loosely.", "A separate calculation of its harmonic spectrum, by frozen waves, found no imaginary mode at its own wavevectors."]}, "run_times": {"this_property": ["Drawing of randomly displaced supercells: 5 s on 4 vCPUs (AMD EPYC).", "r²SCAN single point, 40 runs: from 11 s (160 atoms, 4 k-points) to 57 s (200 atoms, 12 k-points) on 16 vCPUs, summing to 15 min.", "r²SCAN DFPT permittivity and Born charges with their ground state (40 atoms, 36 k-points, further k-points of its own for the field's response): 16 s on 16 vCPUs (AMD EPYC).", "phono3py and FourPhonon, phonon Boltzmann transport with three-phonon scattering and randomly sampled four-phonon processes, after a fit of force constants to given forces (40 atoms, 75 three-phonon q-points): 4.0 min on 16 vCPUs (AMD EPYC).", "Together these used 5.1 vCPU-hours."]}}